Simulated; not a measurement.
{"material": "amorphous B₅₆Si₂₂H₁₄O₈ at 1.694 g/cm³", "family": "covalent amorphous films", "design": {"base": "B", "second": "H", "second_percent": 14, "third": "O", "third_percent": 8, "fourth": "Si", "fourth_percent": 22, "packing": 73}, "nominal_atomic_percent": {"B": 56.0, "H": 14.0, "O": 8.0, "Si": 22.0}, "method": "One cell of this glass, which learned potentials quenched from the melt and DFT then relaxed. One cell's values scatter about the glass's. Springs hindered gas molecules from forming while it was hot, and O from bonding to C or H. The density is an input. So fast a quench leaves far more dangling bonds than a real film has, and the composition may really crystallise or unmix. VASP then calculated the cells in r²SCAN+rVV10 at one k-point, without spin. A cell counts as relaxed if no force is over 0.15 eV/Å. A learned potential proposes how the ions follow a strain or a field, and directions in which it slides are pinned. That can leave one cell's modulus a fifth too high. The moduli are Voigt's averages, an upper bound. Neighbours are counted within 0.4 Å of the sum of their covalent radii but not across four-membered rings, and their means are over the atoms other than hydrogen. The mean bond length averages each kind of bond's median, and leaves out bonds to hydrogen. The formation energy is from the elements' crystals and molecules, whose runs had their own cutoff and k-meshes, with no correction. The electrons' responses are plain r²SCAN's. The spectrum is of independent electrons on a finer mesh, with the empty bands raised by HSE06's shift. The index is at 633 nm, from ε∞ in a finite field, with that spectrum's dispersion. A defect's absorption can pull a cell's index below √ε∞.", "check_against_measurements": {"summary": "Against measurements on deposited films, at their measured densities, this method's mean error, and its root-mean-square error in a change, were: Young's modulus 15% high and 31% (9 cases, and 4 with no value); index 31% high and 76% (10 cases, and 7 with no value); dielectric constant κ 4% low and 23% (13 cases, and 1 with no value). Over amorphous materials of all sorts, they were 1% high and 2% for 50 bond lengths, and 1% high and 13% for 53 coordination numbers. The index did no better than predicting no change. No formation energy or thermal conductivity was compared.", "properties": {"Young's modulus": {"bar": "missed, with an error in a change of 31%, against a bar of 22% and 143% for predicting no change", "least_change_taken_as_resolved": "37%"}, "dielectric constant κ": {"bar": "missed, with an error in a change of 23%, against a bar of 15% and 40% for predicting no change", "least_change_taken_as_resolved": "27%"}, "mean bond length": {"bar": "missed, with an error in a change of 2.7% among films, against a bar of 2% and 22% for predicting no change", "least_change_taken_as_resolved": "4%"}, "mean coordination number": {"bar": "missed, with an error in a change of 13% (15% among films), against a bar of 10% and 69% for predicting no change", "least_change_taken_as_resolved": "17%"}}, "failed": {"refractive index": "an error in a change of 76%, against a bar of 3.5% and 18% for predicting no change"}}, "atoms_in_the_cell": {"B": 62, "H": 16, "O": 9, "Si": 24}, "density_g_per_cm3": 1.694, "youngs_modulus_gpa": 88.536, "mean_coordination": 4.674, "mean_bond_length_angstrom": 1.875, "formation_energy_ev_per_atom": -0.095, "pressure_gpa": -4.498, "bulk_modulus_gpa": 43.584, "shear_modulus_gpa": 38.115, "failures": [], "structure_from_the_learned_potential": {"cubic_cell_side_angstrom": 11.382, "positions_angstrom": {"B": [[2.871, 8.784, 6.856], [1.7, 3.859, 9.003], [8.355, 1.266, 7.822], [3.542, 11.203, 5.665], [9.831, 1.229, 2.355], [7.565, 2.719, 7.226], [10.981, 3.15, 6.967], [8.052, 0.455, 4.561], [5.942, 5.019, 0.921], [8.248, 4.407, 0.685], [5.005, 10.249, 5.662], [11.093, 8.857, 8.73], [2.518, 6.612, 10.062], [11.087, 3.74, 8.662], [5.397, 10.009, 7.423], [0.948, 3.684, 5.938], [8.992, 11.128, 1.838], [10.43, 10.454, 8.688], [11.023, 6.122, 6.823], [11.168, 5.763, 8.564], [2.527, 0.361, 8.727], [0.995, 5.486, 5.856], [4.966, 0.368, 6.745], [10.141, 4.719, 7.453], [1.306, 6.308, 7.377], [9.469, 9.821, 2.974], [8.6, 7.367, 10.695], [0.477, 4.747, 9.799], [3.557, 1.288, 6.379], [8.695, 10.98, 8.518], [3.458, 9.518, 5.27], [2.012, 10.253, 6.117], [2.412, 10.051, 8.066], [9.781, 0.365, 5.096], [10.844, 4.63, 5.844], [9.575, 11.149, 10.158], [8.098, 0.98, 2.804], [10.631, 10.472, 4.148], [3.914, 1.262, 8.06], [1.293, 3.029, 7.543], [1.668, 5.628, 8.932], [4.045, 9.138, 8.09], [6.692, 5.498, 8.401], [5.113, 6.042, 7.87], [2.115, 4.661, 7.291], [10.693, 11.055, 2.466], [10.832, 0.89, 3.771], [8.885, 10.232, 4.626], [4.564, 8.756, 6.431], [4.165, 10.844, 8.662], [5.324, 4.375, 8.22], [8.66, 10.799, 0.17], [6.913, 3.803, 8.417], [2.032, 0.694, 5.873], [2.713, 3.279, 10.386], [7.923, 2.563, 8.957], [7.889, 10.645, 3.197], [9.237, 1.671, 3.976], [1.302, 8.764, 8.297], [2.213, 1.564, 7.424], [7.519, 5.503, 2.67], [1.328, 0.017, 7.437]], "H": [[5.83, 10.28, 4.818], [8.462, 6.5, 0.123], [10.183, 4.617, 4.858], [9.181, 2.798, 4.352], [7.223, 1.65, 2.337], [4.639, 10.862, 9.76], [6.876, 10.056, 2.972], [7.535, 10.384, 11.366], [1.103, 9.19, 11.253], [3.28, 9.091, 4.18], [10.185, 2.059, 1.553], [0.215, 10.768, 1.737], [0.293, 4.863, 10.966], [1.807, 4.119, 3.038], [9.559, 8.679, 2.632], [8.603, 8.48, 11.176]], "O": [[5.594, 7.626, 10.193], [4.716, 5.098, 0.377], [6.232, 5.562, 2.159], [7.806, 6.064, 3.865], [11.265, 0.054, 7.762], [8.509, 4.878, 1.952], [1.896, 7.726, 7.371], [9.276, 3.958, 11.297], [6.945, 4.372, 0.229]], "Si": [[7.722, 0.721, 9.848], [1.531, 6.806, 4.391], [4.004, 4.718, 6.679], [3.09, 5.115, 0.07], [7.056, 7.375, 9.435], [7.322, 9.433, 7.976], [10.251, 7.246, 9.66], [10.148, 1.195, 6.881], [4.23, 7.401, 9.244], [6.878, 1.165, 6.161], [0.862, 1.922, 4.817], [1.83, 1.483, 10.312], [5.279, 6.937, 6.01], [7.537, 6.52, 5.417], [8.173, 4.824, 7.059], [10.535, 8.081, 6.814], [3.802, 5.83, 4.516], [4.209, 2.981, 9.112], [8.437, 8.74, 6.005], [9.62, 3.025, 9.989], [0.505, 9.148, 5.105], [10.924, 1.163, 10.603], [0.99, 7.983, 10.388], [2.398, 5.427, 2.584]]}}, "structure_relaxed_by_dft": {"cubic_cell_side_angstrom": 11.382, "positions_angstrom": {"B": [[2.898, 8.852, 6.875], [1.554, 3.663, 9.147], [8.469, 1.259, 7.842], [3.554, 11.335, 5.685], [9.797, 1.232, 2.341], [7.672, 2.66, 7.192], [11.024, 3.203, 6.95], [8.054, 0.455, 4.571], [5.923, 4.975, 0.924], [8.215, 4.304, 0.712], [4.986, 10.378, 5.699], [11.079, 8.885, 8.682], [2.524, 6.65, 10.111], [11.041, 3.766, 8.702], [5.398, 10.088, 7.45], [0.999, 3.702, 5.943], [8.962, 11.127, 1.83], [10.458, 10.48, 8.648], [11.13, 6.154, 6.813], [11.229, 5.764, 8.567], [2.522, 0.406, 8.742], [1.099, 5.51, 5.84], [5.018, 0.456, 6.868], [10.212, 4.758, 7.416], [1.472, 6.257, 7.4], [9.473, 9.829, 2.981], [8.471, 7.079, 10.402], [0.512, 4.757, 9.832], [3.632, 1.625, 6.379], [8.72, 10.966, 8.535], [3.487, 9.591, 5.304], [2.043, 10.339, 6.133], [2.395, 10.073, 8.104], [9.784, 0.391, 5.096], [10.909, 4.665, 5.823], [9.576, 11.036, 10.16], [8.075, 0.975, 2.82], [10.643, 10.501, 4.144], [3.904, 1.305, 8.123], [1.371, 3.068, 7.567], [1.681, 5.669, 8.993], [4.054, 9.204, 8.117], [6.668, 5.392, 8.222], [5.269, 6.212, 8.066], [2.209, 4.604, 6.987], [10.67, 11.069, 2.454], [10.826, 0.912, 3.751], [8.9, 10.228, 4.633], [4.579, 8.83, 6.436], [4.203, 10.951, 8.66], [5.249, 4.379, 8.154], [8.643, 10.786, 0.167], [6.824, 3.683, 8.273], [2.08, 0.787, 5.911], [2.683, 3.331, 10.516], [7.845, 2.484, 8.928], [7.886, 10.634, 3.217], [9.223, 1.679, 3.974], [1.34, 8.782, 8.359], [2.221, 1.591, 7.448], [7.499, 5.49, 2.669], [1.366, 0.046, 7.435]], "H": [[5.817, 10.495, 4.865], [8.37, 6.102, 11.073], [10.249, 4.637, 4.834], [9.154, 2.807, 4.357], [7.195, 1.637, 2.356], [4.702, 10.962, 9.75], [6.875, 10.036, 3.011], [7.556, 10.284, 11.229], [1.051, 9.246, 11.214], [3.309, 9.217, 4.192], [10.128, 2.068, 1.527], [0.193, 10.795, 1.719], [0.271, 4.903, 10.989], [1.727, 4.166, 3.1], [9.568, 8.687, 2.641], [8.234, 8.107, 11.021]], "O": [[5.547, 7.823, 10.338], [4.721, 5.112, 0.337], [6.211, 5.545, 2.157], [7.788, 6.057, 3.87], [11.287, 0.103, 7.751], [8.491, 4.863, 1.947], [1.974, 7.752, 7.372], [9.232, 3.794, 11.344], [6.902, 4.242, 0.276]], "Si": [[7.718, 0.659, 9.927], [1.527, 6.865, 4.363], [4.022, 3.777, 6.441], [3.079, 5.171, 0.144], [6.846, 7.502, 9.333], [7.305, 9.489, 7.95], [10.256, 7.253, 9.594], [10.213, 1.27, 6.854], [4.226, 7.528, 9.325], [6.908, 1.117, 6.196], [0.836, 1.934, 4.829], [1.827, 1.544, 10.347], [5.235, 6.945, 6.142], [7.497, 6.525, 5.414], [8.235, 4.783, 7.046], [10.597, 8.107, 6.788], [3.808, 5.55, 4.832], [4.207, 3.042, 9.202], [8.461, 8.72, 6.011], [9.573, 2.981, 9.958], [0.526, 9.237, 5.146], [10.879, 1.11, 10.619], [0.947, 8.021, 10.371], [2.443, 5.432, 2.685]]}}, "run_times": ["melt and quenches on learned NEPs in LAMMPS, and an anneal on PET-MAD-S 1.6, 6 runs (109 to 114 atoms): 2,849 to 3,878 s each on 4 vCPUs (AMD EPYC, Intel Xeon).", "r²SCAN+rVV10 relaxation in VASP, 6 runs (109 to 114 atoms): 940 to 1,607 s each on 16 vCPUs (AMD EPYC).", "r²SCAN response to a field in VASP, 4 runs (109 to 114 atoms): 1,043 to 2,151 s each on 16 vCPUs (AMD EPYC, Intel Xeon).", "r²SCAN response to a field in VASP (again, by damped steps, as the Born charges had missed their sum rule), 3 runs (109 to 114 atoms): 3,063 to 7,120 s each on 16 vCPUs (AMD EPYC).", "r²SCAN+rVV10 force constants in VASP, 4 runs (109 to 114 atoms): 741 to 1,851 s each on 16 vCPUs (AMD EPYC).", "r²SCAN+rVV10 elastic constants in VASP, 6 runs (109 to 114 atoms): 912 to 1,518 s each on 16 vCPUs (AMD EPYC, Intel Xeon).", "HSE06 levels in VASP, 4 runs (109 to 114 atoms): 72 to 135 s each on 16 vCPUs (AMD EPYC).", "r²SCAN optical spectrum in VASP, 4 runs (109 to 114 atoms): 352 to 511 s each on 16 vCPUs (AMD EPYC).", "r²SCAN response to a field in VASP (again, by damped steps, as the Born charges had missed their sum rule), with no result: 6,869 s on 16 vCPUs (AMD EPYC)."]}